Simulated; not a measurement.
{"formula": "BaAg2GeSeS3", "space_group": "Cm", "property": "Seebeck coefficient against doping and temperature", "of": {"carriers": "electrons"}, "method": {"name": "Boltzmann equation at a constant relaxation time, on HSE06's bands with spin–orbit coupling, as our own script fitted them to its levels and r²SCAN's", "program": "The DFT code and BoltzTraP2 26.3.1", "known_error": "In our tests on 16 doped crystals with gaps under 1 eV in r²SCAN, it missed 66 measured coefficients by 20 μV/K in the median, and nine in ten by under 70."}, "notes": ["BoltzTraP2 interpolated the bands from 214 k-points that symmetry leaves distinct, and misses further points near the edges by about 1 meV.", "Each mass is that of one parabolic band with as many electrons and the same conductivity or Seebeck coefficient.", "The values without an axis are for grains of all orientations side by side. In so low a symmetry the axes are the conductivity's principal ones, which are found anew at each doping and temperature.", "While one sign of carrier conducts, the coefficient depends on how the relaxation time changes with energy, and not on its length. The second set of values has scattering in proportion to the density of states, which in doped crystals missed measurements by more, nearly always falling short, and sometimes had the wrong sign.", "Doping only moves the Fermi level in the static crystal's bands, which is crude at 10²¹ per cm³. Phonon drag and polarons are left out, and whether the crystal can be so doped or so heated isn't calculated.", "The remaining notes are on the crystal's structure and ground state.", "r²SCAN+rVV10 puts Cu's and Ag's filled d levels too high, so such a compound's gap is typically 0.6 to 1.1 eV too narrow, and can close."], "caution": "Some of these results are doubtful; see the notes after them.", "values": {"net_doping_per_cm3": [1e+18, 1e+19, 1e+20, 1e+21], "seebeck_coefficient_microvolt_per_K": {"300 K": [-301, -127, -34, null], "600 K": [-392, -204, -70, null], "900 K": [-450, -258, -107, null]}, "seebeck_coefficient_with_scattering_by_density_of_states_microvolt_per_K": {"300 K": [-251, -89, -15, null], "600 K": [-339, -154, -25, null], "900 K": [-390, -198, -41, null]}, "seebeck_coefficient_by_axis_microvolt_per_K": {"best conducting": {"300 K": [-302, -127, -35, null], "600 K": [-393, -204, -70, null], "900 K": [-451, -258, -107, null]}, "second": {"300 K": [-301, -127, -35, null], "600 K": [-393, -204, -70, null], "900 K": [-450, -258, -105, null]}, "third": {"300 K": [-300, -125, -33, null], "600 K": [-390, -201, -70, null], "900 K": [-449, -257, -111, null]}}, "conductivity_over_relaxation_time_1e18_per_ohm_m_s": {"300 K": [0.13, 1.2, 10, null], "600 K": [0.12, 1.2, 10, null], "900 K": [0.11, 1.1, 9.5, null]}, "conductivity_over_relaxation_time_by_axis_1e18_per_ohm_m_s": {"best conducting": {"300 K": [0.15, 1.4, 12, null], "600 K": [0.14, 1.4, 12, null], "900 K": [0.13, 1.3, 11, null]}, "second": {"300 K": [0.14, 1.4, 12, null], "600 K": [0.13, 1.3, 12, null], "900 K": [0.13, 1.3, 11, null]}, "third": {"300 K": [0.089, 0.86, 6.9, null], "600 K": [0.083, 0.81, 6.7, null], "900 K": [0.078, 0.76, 6.5, null]}}, "undoped_seebeck_coefficient_microvolt_per_K": {"900 K": -349}, "undoped_seebeck_coefficient_with_scattering_by_density_of_states_microvolt_per_K": {"900 K": -692}, "undoped_seebeck_coefficient_by_axis_microvolt_per_K": {"best conducting": {"900 K": -321}, "second": {"900 K": -346}, "third": {"900 K": -404}}, "undoped_conductivity_over_relaxation_time_1e18_per_ohm_m_s": {"900 K": 0.00044}, "undoped_conductivity_over_relaxation_time_by_axis_1e18_per_ohm_m_s": {"best conducting": {"900 K": 0.00052}, "second": {"900 K": 0.0005}, "third": {"900 K": 0.00029}}, "undoped_carriers_of_each_sign_per_cm3": {"900 K": 2700000000000000.0}, "fermi_level_above_the_conduction_band_bottom_eV": {"300 K": [-0.02, 0.07, 0.31, null], "600 K": [-0.1, 0.03, 0.3, null], "900 K": [-0.21, -0.02, 0.28, null]}, "conductivity_mass_in_electron_masses": {"300 K": [0.22, 0.23, 0.27, null], "600 K": [0.24, 0.24, 0.28, null], "900 K": [0.25, 0.26, 0.3, null]}, "seebeck_mass_in_electron_masses": {"300 K": [0.22, 0.22, 0.25, null], "600 K": [0.23, 0.23, 0.26, null], "900 K": [0.24, 0.24, 0.28, null]}, "highest_power_factor_over_relaxation_time_1e10_W_per_m_K2_s": {"300 K": 2.0, "600 K": 6.1, "900 K": 13}, "doping_at_that_power_factor_per_cm3": {"300 K": 9e+18, "600 K": 3e+20, "900 K": 3e+20}, "seebeck_coefficient_at_that_power_factor_microvolt_per_K": {"300 K": -134, "600 K": -53, "900 K": -74}, "with_a_coefficient_of_at_least_100_microvolt_per_K": {"highest_power_factor_over_relaxation_time_1e10_W_per_m_K2_s": {"600 K": 5.5, "900 K": 11}, "doping_at_that_power_factor_per_cm3": {"600 K": 3e+19, "900 K": 1e+20}, "seebeck_coefficient_at_that_power_factor_microvolt_per_K": {"600 K": -129, "900 K": -101}}, "gap_of_these_bands_eV": 1.44}, "structure": {"cell": {"a": 8.077, "b": 9.672, "c": 6.331, "beta": 129.19}, "sites": [["Ag", "4b", 0, 0.2428, 0], ["Ba", "2a", 0.5018, 0, 0.487], ["Ge", "2a", 0.0178, 0, 0.51], ["Se", "2a", 0.6597, 0, 0.1103], ["S", "2a", 0.0416, 0, 0.8787], ["S", "4b", 0.1689, 0.1897, 0.5043]], "relaxed_in": "r²SCAN+rVV10", "starting_structure": "a calculated one from the Open Quantum Materials Database"}, "ground_state": {"method": "r²SCAN+rVV10", "program": "dft", "energy_above_hull_meV_per_atom": 5, "magnetic_order": "none"}, "notes_on_the_results": {"notes": ["The bands are r²SCAN's, corrected by a fit to HSE06's own levels at 41 k-points. Near the edges the fit misses a point that is left out of it by about 1 meV, on average.", "The bands have a gap of 1.44 eV, against a gap of 0.85 eV in r²SCAN with spin–orbit coupling.", "Within 0.3 eV of their bottom, the conduction bands have minima at Γ (one valley).", "The undoped values hang on the gap, and the coefficient above all on the assumption that electrons and holes have the same relaxation time. At 900 K they hold only for a perfect crystal, since a real one's defects can outnumber so few carriers. At 300 and 600 K the gap is too wide for the sums to give them.", "A null Seebeck coefficient at one doping is where the Fermi level would lie over 0.5 eV beyond the gap, which wasn't calculated.", "The highest power factor is sought among the dopings of 10¹⁷ to 10²¹ per cm³ that give the coefficient the carriers' own sign, and leave the Fermi level within 0.5 eV of the gap. At 600 and 900 K it is still rising at one of those limits. At 600 and 900 K its coefficient is under 100 μV/K in size, so the carriers' own conduction of heat would leave a poor thermoelectric."]}, "run_times": {"this_property": ["r²SCAN single point, 2 runs (8 atoms): 12 s (60 k-points) and 22 s (192 k-points) on 4 vCPUs (AMD EPYC).", "r²SCAN single point with band energies (8 atoms, 5×5×5 k-mesh, bands at 203 k-points): 17 s on 16 vCPUs (AMD EPYC).", "r²SCAN single point with band energies (8 atoms, 5×5×5 k-mesh, bands at 32 k-points): 20 s on 4 vCPUs (AMD EPYC).", "r²SCAN+SOC single point with band energies, 6 runs (8 atoms, 90 k-points): from 8 s (bands at 4 k-points) to 81 s (bands at 81 k-points) on 16 vCPUs, summing to 3.5 min.", "Gaussian-process model of a hybrid's correction to the bands, 3 runs: 1 s each on 4 vCPUs (Intel Xeon), summing to 3 s.", "HSE06+SOC single point with band energies, 2 runs (8 atoms, 3×3×3 k-mesh, light settings): 2.8 min (bands at 13 k-points) and 3.6 min (bands at 18 k-points) on 16 vCPUs (Intel Xeon).", "BoltzTraP2, band interpolation and Boltzmann transport (8 atoms, 6 bands, 214 irreducible k-points): 11 s on 4 vCPUs (Intel Xeon).", "BoltzTraP2, band interpolation and search for valleys (8 atoms, 6 bands, 214 irreducible k-points): 9 s on 4 vCPUs (Intel Xeon).", "Together these used 2.8 vCPU-hours."]}}